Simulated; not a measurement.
{"formula": "Pu2O3", "space_group": "Ia-3", "property": "electric field gradients and quadrupole couplings", "method": {"name": "r²SCAN+U (U = 1 eV on Pu)", "program": "dft", "known_error": "In our tests on 74 crystals, none a known magnet or with a U, 83 quadrupole couplings lay typically 10% from the measured ones, but small ones can be far off, and in four salts with nearly degenerate d orbitals Fe's Mössbauer splittings were mostly 1.6 to 3 times too large."}, "notes": ["The gradients are for atoms at rest. Vzz is the tensor's principal value of largest size. A coupling is the size of eQVzz/h, for the isotope's tabulated quadrupole moment Q (Stone, IAEA, INDC(NDS)-0833, 2021). A site's number counts its element's sites in the structure's order.", "Spin–orbit coupling is left out, which can move the gradients at and beside Pu. In our tests it moved some heavy elements' by next to nothing, and Bi's in Bi₂Se₃ by over half.", "The remaining notes are on the crystal's structure and ground state.", "With spin–orbit coupling a gap in r²SCAN+U is usually too narrow, so it needn't be nearer the real one than the gap without.", "r²SCAN+U can choose the wrong magnetic order, or give one to a crystal that really has none."], "caution": "Some of these results are doubtful; see the notes after them.", "structure": {"cell": {"a": 11.058}, "sites": [["Pu", "8a", 0, 0, 0], ["Pu", "24d", 0.2767, 0, 0.25], ["O", "48e", 0.1019, 0.1377, 0.6306]], "relaxed_in": "r²SCAN+U (U = 1 eV on Pu)", "starting_structure": "a calculated one from the Materials Project"}, "values": {"sites": {"Pu1": {"Vzz_1e21_V_per_m2": null}, "Pu2": {"Vzz_1e21_V_per_m2": null}, "O": {"Vzz_1e21_V_per_m2": -0.75, "asymmetry": 0.52, "isotope": "17O", "quadrupole_coupling_size_MHz": 0.464, "highest_NQR_line_MHz": 0.133}}}, "ground_state": {"method": "r²SCAN+U", "program": "dft", "energy_above_hull_meV_per_atom": 0, "magnetic_order": "ferromagnetic"}, "notes_on_the_results": {"notes": ["In 10²¹ V/m², Vzz comes out as +51.7 (asymmetry 0.20) at Pu1 and +23.2 (asymmetry 0.17) at Pu2. That isn't given as a value, since the f shell may be partly filled, and this calculation can't be relied on for which of its orbitals are filled.", "By Löwdin's projections, O's p orbital along the axis of Vzz holds 1.63 electrons, and the two across it 1.63 each on average. These counts move charge from anions to cations, so they compare only between sites with like neighbours, and to about 0.03 electron. In our tests an imbalance of under 0.2 electron followed the gradient poorly.", "The gradients are those of the magnetic state, whose order, uneven filling of the orbitals or slight distortion can give a site a gradient or an asymmetry that the structure's symmetry forbids. Where it makes a site's atoms differ, the largest is given. Vzz runs from ±0.69 to 0.75 at O and from +20.3 to +23.2 at Pu2. An NQR line leaves out the hyperfine field of that order, which would split it.", "The remaining notes are on the crystal's structure and ground state.", "The ground state's moments on plutonium are the spins alone, without the orbital moments that spin–orbit coupling brings. The real moments on plutonium, and their order, may be quite different, or they may vanish.", "An order of the f orbitals shifts atoms by up to 0.02 Å, which is averaged out in the structure that is given.", "The electrons with a U may settle in several states, and this is the lowest that a search found in this cell.", "The ground state's band edges weren't searched for again with spin–orbit coupling, so its gap with that may be too wide."]}, "run_times": {"this_property": ["r²SCAN+U single point with electric field gradients (40 atoms, 4×4×4 k-mesh, spin-polarised): 5.7 min on 16 vCPUs (AMD EPYC).", "r²SCAN+U single point (40 atoms, 4×4×4 k-mesh, spin-polarised): 5.9 min on 16 vCPUs (AMD EPYC).", "Together these used 3.1 vCPU-hours."]}}